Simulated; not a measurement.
{"property": "formation energy and charge levels of a defect in a 2D semiconductor or insulator", "host": "monolayer PtSe₂ (1T)", "formula": "PtSe2", "defect": "Na on a site of Pt", "symbol": "Na_Pt", "series": ["Atoms on a site of Pt, in monolayer PtSe₂, with what is put in changing", "Monolayers with Na on the site of a cation, with the host changing"], "method": "Plane-wave PAW DFT in our DFT code, on a free-standing monolayer that repeats only in its plane, with no symmetry and no vibrations. r²SCAN+rVV10 made 66 rough relaxations in a cell of 36 sites at one k-point, from different sites, remade bonds, random moves and net spins, and from the lowest neutral shapes among 120 relaxations in a learned potential. The search had no starts from the learned potential PET-MAD. In 3,051 other cases its starts gave a neutral form over 0.1 eV (4% of a typical gap) below the other first starts' in 1.0%, and such a form of another defect in 2.4%. That test covered only neutral states. r²SCAN+rVV10 relaxed the lowest few at each charge in the main cell of 75 sites at Γ, and HSE06, which has no dispersion here, relaxed the lowest few of those, and each charge's shape at the next. r²SCAN+rVV10 also tried HSE06's lowest. rev-vdW-DF2 relaxed only r²SCAN+rVV10's lowest, or failing that HSE06's. Each of these three functionals has its own lattice, which is held. Forces were brought under 0.025 eV/Å. The charges from −2 to +2 were tried. The screened hybrid is a single point on HSE06's structure. It is r²SCAN with a share of exact exchange that follows the sheet's calculated screening, from 6% at short range to 100% at long range. Spin–orbit coupling is only in the values that name it, which are single points with any moment along the normal. Each listed charge's lowest state in the main cell was tested by our DFT code's search for lower electronic states. A charged cell is corrected to a lone defect by our own form of the dielectric-slab correction (after Komsa and others, Phys. Rev. X 4, 031044), with r²SCAN+rVV10's static polarisabilities and the far atoms' potentials.", "lab_check_and_known_error": "This kind missed its lab check for levels, sites and ionisation energies, and passed it for the type of doping. The levels were measured by tunnelling in Mo and W dichalcogenides on substrates, while these sheets are free, and are themselves uncertain by 0.1 to 0.35 eV. With spin–orbit shifts added, HSE06's one-electron levels missed 21 measured depths by 0.30 eV on average (14% of the gap, against a mark of 10%), mostly by being shallower, and ordered 87% of clearly different pairs rightly. Its charge transition levels missed 12 by 0.29 eV (15%), the screened hybrid's by 0.27 (14%), and both ordered only 55% rightly. HSE06 had the measured type of doping in 24 of 26 cases, and the site, shape or spin in 10 of 14, some of them measured on thicker crystals, and two hosts' ionisation energies missed by 3% on average. Before doubtful measurements were set aside those were 25 of 29, 10 of 15 and, for three hosts, 6%. No formation energy was checked against a measurement. In r²SCAN+rVV10, and mostly in Mo and W dichalcogenides, a cell about twice as large moved formation energies and levels by 0.02 eV on average (under 1% of the mean energy or gap), though a shallow carrier's can move by 0.2. In that functional VASP repeated 49 formation energies to 0.02 eV on average (0.7% of their mean size), and 99 levels to under 0.01 eV (0.3% of the gap). In 59 cases from across this kind, a search with three times the starts found an HSE06 state that was over 0.1 eV lower (4% of a typical gap) at 10 of 195 charges, by up to 0.85 eV, though at none in a Mo or W dichalcogenide.", "definitions": "A defect counts as named while its guests stay near their sites and no other atom leaves its own by most of a bond. Other defects of the same atoms, such as swaps, weren't searched in full. Charge transition levels are thermodynamic, between the lowest shapes and spins found at each charge, and include the weakly screened energy of charging a sheet in vacuum. Of the band gaps, only the screened hybrid's and G₀W₀'s have that energy too, so a level just beyond another method's edge (a negative depth) can be inside a free sheet's gap. The screened hybrid's depths can be a few tenths of an eV too large, as its gap is mostly wider than G₀W₀'s and lacks spin–orbit coupling. A substrate or a dielectric would narrow the gap, and make donors and acceptors shallower. A carrier spreads over the cell if its mean weight on the outer half of the atoms is over 60% of that on all. A charge that is only such a carrier isn't counted, and a method that doesn't hold a charge has no value for its levels. A defect that is positive at mid-gap acts as a donor, and one that is negative as an acceptor, while a neutral one may still be a deep trap. There two charges are given where a level lies within 0.1 eV, and a neutral defect's spread carrier counts as given up. The screening length is 2π times the in-plane polarisability. One-electron levels are Kohn–Sham eigenvalues above that method's valence band, aligned by the far atoms with no charge correction. They're among the ten bands on either side of the last filled one, less those that spread over the cell. Without spin or spin–orbit coupling each holds two electrons. HSE06's solid reservoirs have r²SCAN+rVV10's cells, which are scaled to its own minimum unless they hold layers, chains or molecules. In a limit that is rich in one of the host's elements, the monolayer sets the other's, and no further compound is considered. A method in which the monolayer is unstable against its elements has no such limits. Heights count from the bent sheet, and nearest atoms are in Å from the defect's middle, with z along the normal. Moments are Hirshfeld's. A small v is a vacancy.", "notes": ["HSE06 suits metals poorly, so its formation energies that rest on metallic Pt are less sure, though the levels don't rest on that. In HSE06, r²SCAN+rVV10 and rev-vdW-DF2 that metal has a cohesion of about 4.9, 6.1 and 5.9 eV an atom.", "Na_Pt(+1) has opposed moments in HSE06, which favours them, so it may be a broken-symmetry stand-in for the true spin state. Its largest moment is 0.3 μB there, and 0.0 in r²SCAN+rVV10.", "Na_Pt(0) has opposed moments in HSE06, which favours them, so it may be a broken-symmetry stand-in for the true spin state. Its largest moment is 0.4 μB there, and 0.2 in r²SCAN+rVV10.", "Na_Pt(-1) has its Na 0.01 Å from the site in r²SCAN+rVV10, from which rev-vdW-DF2 starts, against HSE06's 0.53.", "Na_Pt(-1) ended with other moments in r²SCAN+rVV10 with spin–orbit coupling than it started with.", "In r²SCAN+rVV10 the level to the charge +2 lies well inside the valence band, and isn't listed.", "In HSE06 the charge +1 is stable over less than 0.15 eV, which is within the method's error.", "In HSE06 the charge -2 is stable over less than 0.15 eV, which is within the method's error."], "host_values": {"lattice_constants_Å": {"HSE06": [3.692], "r²SCAN+rVV10": [3.684], "rev-vdW-DF2": [3.719]}, "bonds_in_HSE06_Å": {"Pt–Se": [2.5]}, "band_gap_eV": {"HSE06": 1.98, "screened hybrid": 2.47, "r²SCAN+rVV10": 1.57, "rev-vdW-DF2": 1.3, "r²SCAN+rVV10 with spin–orbit coupling": 1.4, "G₀W₀ from r²SCAN, on HSE06's structure": 2.35}, "valence_band_from_the_vacuum_eV": {"HSE06": -6.13, "screened hybrid": -6.44, "r²SCAN+rVV10": -5.95, "rev-vdW-DF2": -5.86, "r²SCAN+rVV10 with spin–orbit coupling": -5.75}, "static_screening_length_in_r²SCAN+rVV10_Å": 45.9, "formation_energy_eV_per_formula_unit": {"HSE06": -1.55, "r²SCAN+rVV10": -1.06, "rev-vdW-DF2": -0.88}}, "formation_energy_when_neutral_eV": {"caution": "Some of these results are doubtful; see the notes after them.", "from bcc Na and fcc Pt": {"HSE06": 2.7, "r²SCAN+rVV10": 1.64, "rev-vdW-DF2": 1.38}, "on the two limits": "They are lower bounds, since a guest's own compounds with the host's elements may form first, which can raise them by several eV.", "Pt-rich, with Na from bcc Na": {"HSE06": 2.7, "r²SCAN+rVV10": 1.64, "rev-vdW-DF2": 1.38}, "Se-rich, with Na from bcc Na": {"HSE06": 1.15, "r²SCAN+rVV10": 0.58, "rev-vdW-DF2": 0.5}, "notes_on_the_results": {"caution": ["The defect overlaps its images, so this value depends on the cell's size. In r²SCAN+rVV10 it moves by +0.28 eV from Γ to the zone's boundary."]}}, "charge_with_the_Fermi_level_at_mid_gap": {"HSE06": "-1", "screened hybrid": "0 or -1", "r²SCAN+rVV10": "0 or -1", "rev-vdW-DF2": "0"}, "charges_stable_within_the_gap": {"HSE06": [1, 0, -1, -2], "screened hybrid": [1, 0, -1, -2]}, "charge_transition_levels": [{"transition": "(+1/0)", "from_the_vacuum_eV": {"HSE06": -6.02, "screened hybrid": -6.0, "r²SCAN+rVV10": -5.9, "rev-vdW-DF2": -5.81, "r²SCAN+rVV10 with spin–orbit coupling": -5.88}, "above_the_valence_band_eV": {"HSE06": 0.11, "screened hybrid": 0.44, "r²SCAN+rVV10": 0.05, "rev-vdW-DF2": 0.05, "r²SCAN+rVV10 with spin–orbit coupling": -0.13}, "below_the_conduction_band_eV": {"HSE06": 1.87, "screened hybrid": 2.03, "r²SCAN+rVV10": 1.52, "rev-vdW-DF2": 1.25, "r²SCAN+rVV10 with spin–orbit coupling": 1.52}}, {"transition": "(0/-1)", "from_the_vacuum_eV": {"HSE06": -5.3, "screened hybrid": -5.22, "r²SCAN+rVV10": -5.11, "rev-vdW-DF2": -5.03, "r²SCAN+rVV10 with spin–orbit coupling": -5.03}, "above_the_valence_band_eV": {"HSE06": 0.83, "screened hybrid": 1.22, "r²SCAN+rVV10": 0.84, "rev-vdW-DF2": 0.83, "r²SCAN+rVV10 with spin–orbit coupling": 0.72}, "below_the_conduction_band_eV": {"HSE06": 1.15, "screened hybrid": 1.25, "r²SCAN+rVV10": 0.73, "rev-vdW-DF2": 0.47, "r²SCAN+rVV10 with spin–orbit coupling": 0.67}}, {"transition": "(-1/-2)", "from_the_vacuum_eV": {"HSE06": -4.18, "screened hybrid": -4.17, "r²SCAN+rVV10": -4.05, "rev-vdW-DF2": -4.04, "r²SCAN+rVV10 with spin–orbit coupling": -4.07}, "above_the_valence_band_eV": {"HSE06": 1.96, "screened hybrid": 2.27, "r²SCAN+rVV10": 1.9, "rev-vdW-DF2": 1.82, "r²SCAN+rVV10 with spin–orbit coupling": 1.68}, "below_the_conduction_band_eV": {"HSE06": 0.02, "screened hybrid": 0.2, "r²SCAN+rVV10": -0.33, "rev-vdW-DF2": -0.52, "r²SCAN+rVV10 with spin–orbit coupling": -0.29}}], "agreement_of_the_methods": "HSE06, r²SCAN+rVV10 and rev-vdW-DF2 agree on the sign of the formation energy from the elements, and span 1.32 eV, or 49% of the largest. HSE06, screened hybrid, r²SCAN+rVV10 and rev-vdW-DF2 disagree on its charge at mid-gap, though a level lies close to there. From the vacuum, the 4 functionals' (+1/0) levels span 0.21 eV, or 11% of HSE06's gap. From the vacuum, the 4 functionals' (0/-1) levels span 0.27 eV, or 14% of HSE06's gap. From the vacuum, the 4 functionals' (-1/-2) levels span 0.14 eV, or 7% of HSE06's gap.", "states": [{"charge": 1, "method": "HSE06", "net_spin_μB": 0, "structure": "One Na lies on a site of Pt, with 6 Se at 2.89 (×4) and 2.96 (×2) Å.", "largest_moments_μB": ["Se -0.32", "Se 0.32", "Se 0.28", "Se -0.28", "Se 0.27", "Se -0.27", "Pt 0.07"], "Bader_charges_e": ["Na +0.83"], "one_electron_levels_in_the_gap_eV": {"HSE06": ["0.65: up, empty, 81% on Se, 16% on Pt", "0.70: up, empty, 79% on Se, 18% on Pt", "0.66: down, empty, 81% on Se, 16% on Pt", "0.70: down, empty, 79% on Se, 18% on Pt"], "r²SCAN+rVV10 with spin–orbit coupling": ["0.20 (×2): empty", "0.34 (×2): empty"]}, "charge_correction_eV": 0.7, "nearest_atoms": ["Na 0.00 0.00 0.00", "Se 0.01 -2.48 -1.48", "Se 2.16 1.23 -1.48", "Se -0.02 2.49 1.48", "Se -2.16 -1.23 1.48", "Se 2.19 -1.26 1.52", "Se -2.20 1.27 -1.52", "Pt 1.84 -3.18 0.02", "Pt 3.68 0.00 0.02", "Pt -1.85 3.19 -0.02", "Pt -3.68 0.01 -0.02", "Pt -1.85 -3.19 0.00", "Pt 1.84 3.19 0.00"], "next_states_found": [{"higher_by_eV": {"HSE06": 0.16}, "net_spin_μB": 2, "structure": "One Na lies 0.08 Å along the normal and 0.09 Å sideways from a site of Pt, with 6 Se at 2.85 (×4), 2.88 and 3.05 Å and 2 Pt at 3.60 and 3.62 Å. Its moments are opposed (a broken-symmetry state), so this isn't a true gap between multiplets."}]}, {"charge": 0, "method": "HSE06", "net_spin_μB": 1, "structure": "One Na lies on a site of Pt, with 6 Se at 2.86 (×3), 2.87, 2.89 and 2.93 Å.", "largest_moments_μB": ["Se -0.39", "Se 0.34", "Se 0.19", "Se 0.18", "Se 0.18", "Se 0.16"], "Bader_charges_e": ["Na +0.82"], "one_electron_levels_in_the_gap_eV": {"HSE06": ["0.29: up, filled, 83% on Se, 15% on Pt", "0.74: up, empty, 81% on Se, 16% on Pt", "0.06: down, filled, 82% on Se, 15% on Pt", "0.17: down, filled, 84% on Se, 14% on Pt", "0.81: down, empty, 81% on Se, 17% on Pt", "0.85: down, empty, 81% on Se, 16% on Pt"], "r²SCAN+rVV10 with spin–orbit coupling": ["0.21: filled", "0.37 (×2): empty", "0.51: empty"]}, "nearest_atoms": ["Na 0.00 0.00 -0.01", "Se -0.01 2.46 1.46", "Se -0.02 -2.45 -1.48", "Se 2.11 1.25 -1.48", "Se -2.14 -1.21 1.47", "Se 2.13 -1.23 1.50", "Se -2.18 1.27 -1.51", "Pt 3.66 0.02 0.02", "Pt 1.82 -3.18 0.02", "Pt -3.69 0.02 -0.03", "Pt -1.86 3.21 -0.03", "Pt -1.87 -3.20 0.00", "Pt 1.84 3.23 -0.01"], "next_states_found": [{"higher_by_eV": {"HSE06": 0.09}, "net_spin_μB": 3, "structure": "One Na lies on a site of Pt, with 6 Se at 2.81 (×2) and 2.88 (×4) Å."}]}, {"charge": -1, "method": "HSE06", "net_spin_μB": 2, "structure": "One Na lies 0.53 Å along the normal from a site of Pt, with 6 Se at 2.78 (×3) and 2.96 (×3) Å.", "largest_moments_μB": ["Se 0.38", "Se 0.38", "Se 0.38", "Se 0.09", "Se 0.09", "Se 0.09"], "Bader_charges_e": ["Na +0.82"], "one_electron_levels_in_the_gap_eV": {"HSE06": ["0.36 (×2): up, filled, 83% on Se, 15% on Pt", "0.10: down, filled, 86% on Se, 10% on Pt", "0.26 (×2): down, filled, 84% on Se, 13% on Pt", "1.08 (×2): down, empty, 81% on Se, 16% on Pt"], "r²SCAN+rVV10 with spin–orbit coupling": ["0.05 (×2): filled", "0.41 (×2): filled", "0.60 (×2): empty"]}, "charge_correction_eV": 0.77, "nearest_atoms": ["Na 0.00 0.00 -0.64", "Se 0.00 2.26 1.27", "Se 1.96 -1.13 1.27", "Se -1.96 -1.13 1.27", "Se 2.25 1.30 -1.65", "Se -2.25 1.30 -1.65", "Se 0.00 -2.60 -1.65", "Pt -1.86 3.20 -0.09", "Pt 1.84 -3.21 -0.09", "Pt 3.70 0.01 -0.09", "Pt 1.85 3.20 -0.09", "Pt -1.84 -3.21 -0.09", "Pt -3.70 0.01 -0.09"], "next_states_found": [{"higher_by_eV": {"HSE06": 0.03}, "net_spin_μB": 2, "structure": "One Na lies on a site of Pt, with 6 Se at 2.85 (×5) and 2.87 Å."}, {"higher_by_eV": {"HSE06": 0.12}, "net_spin_μB": 0, "structure": "One Na lies 0.06 Å along the normal from a site of Pt, with 6 Se at 2.84 (×3), 2.86 (×2) and 2.88 Å. Its moments are opposed (a broken-symmetry state), so this isn't a true gap between multiplets."}]}, {"charge": -2, "method": "HSE06", "net_spin_μB": 1, "structure": "One Na lies on a site of Pt, with 6 Se at 2.82 (×2), 2.84 (×2) and 2.86 (×2) Å.", "largest_moments_μB": ["Se 0.19", "Se 0.19", "Se 0.12", "Se 0.12"], "Bader_charges_e": ["Na +0.82"], "one_electron_levels_in_the_gap_eV": {"HSE06": ["0.06 (×2): up, filled, 86% on Se, 12% on Pt", "0.23: up, filled, 84% on Se, 13% on Pt", "0.55: up, filled, 82% on Se, 15% on Pt", "0.68: up, filled, 82% on Se, 15% on Pt", "0.19: down, filled, 89% on Se, 8% on Pt", "0.39 (×2): down, filled, 84% on Se, 14% on Pt", "0.77: down, filled, 81% on Se, 16% on Pt", "1.11: down, empty, 81% on Se, 16% on Pt"], "r²SCAN+rVV10 with spin–orbit coupling": ["0.04 (×2): filled", "0.16: filled", "0.20: filled", "0.28: filled", "0.51: filled", "0.66 (×2): filled", "0.82: empty"]}, "charge_correction_eV": 3.09, "nearest_atoms": ["Na 0.00 0.00 0.00", "Se -2.10 1.22 -1.43", "Se 2.10 -1.22 1.43", "Se 0.02 -2.43 -1.46", "Se -0.02 2.43 1.46", "Se 2.12 1.21 -1.48", "Se -2.12 -1.21 1.49", "Pt 1.83 3.19 -0.01", "Pt -1.84 -3.19 0.02", "Pt 3.72 -0.01 -0.03", "Pt -3.72 0.01 0.03", "Pt 1.88 -3.24 -0.02", "Pt -1.88 3.24 0.02"]}], "run_times": ["r²SCAN+rVV10 single point in our DFT code (36 atoms): 16 s on 4 vCPUs (AMD EPYC).", "r²SCAN+rVV10 rough relaxations of the search, up to eight in turn, in our DFT code, 16 runs (36 atoms): 61 to 1,729 s each on 4 vCPUs (AMD EPYC 9755).", "relaxations with a learned potential, and not DFT (36 atoms): 6 s on one shared H100.", "r²SCAN+rVV10 single point in our DFT code, 6 runs (75 atoms): 33 to 367 s each on 16 vCPUs (AMD EPYC, AMD EPYC 9755, Intel Xeon 6975P-C).", "r²SCAN+rVV10 relaxation in our DFT code, 13 runs (75 atoms): 114 to 458 s each on 16 vCPUs (AMD EPYC 9755).", "HSE06 single point in our DFT code (75 atoms): 15 s on one H200.", "HSE06 relaxation in our DFT code, 14 runs (75 atoms): 15 to 30 s each on one H100.", "HSE06 search for a lower electronic state in our DFT code, 5 runs (75 atoms): 27 to 32 s each on one H100.", "r²SCAN+rVV10 search for a lower electronic state in our DFT code, 5 runs (75 atoms): 282 to 1,943 s each on 16 vCPUs (AMD EPYC 9755).", "screened hybrid single point in our DFT code (75 atoms): 23 s on one H200.", "screened hybrid single point with a search for a lower electronic state in our DFT code, 4 runs (75 atoms): 82 to 116 s each on one H100.", "rev-vdW-DF2 single point in our DFT code (75 atoms): 21 s on 16 vCPUs (AMD EPYC).", "rev-vdW-DF2 relaxation with a search for a lower electronic state in our DFT code, 4 runs (75 atoms): 69 to 244 s each on 16 vCPUs (AMD EPYC 9755).", "r²SCAN+rVV10 spin–orbit single point in our DFT code (75 atoms): 12 s on one H100.", "r²SCAN+rVV10 spin–orbit single point with a search for a lower electronic state in our DFT code, 4 runs (75 atoms): 18 to 112 s each on one H100."]}